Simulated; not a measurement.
{"formula": "TlGdTe2", "space_group": "R-3m", "property": "magnetocrystalline anisotropy and orbital moments", "method": {"name": "r²SCAN with spin–orbit coupling, in the projected form, by second variation, and then self-consistently", "program": "dft", "known_error": "On insulators of Gd and Eu in our tests, the results that passed our checks missed the measured anisotropy by up to 0.4 meV for each such atom. r²SCAN has no unique form for spins that can tilt. On 60 random magnets with small cells, in the DFT code but with older PAW data and coarser k-meshes, the spin–orbit part in its multicollinear form, which we trust less, differed from the projected form's by a median of 21%, and had the other sign for 6."}, "notes": ["These values belong to the calculated collinear order, which may well not be the real one, and another order would have others.", "A half-filled f shell has next to no orbital moment, so its own anisotropy is small. In our tests on gadolinium and on compounds of it and of europium, the results that passed our checks missed the measured anisotropy by up to 0.4 meV for each such atom in insulators, in r²SCAN, and by up to 1.8 in metals, in PBEsol.", "The anisotropy is for 0 K, and includes the dipolar energy. We haven't tested the orbital moments against measurements.", "The remaining notes are on the crystal's structure and ground state.", "Without spin–orbit coupling, a narrow gap in r²SCAN+rVV10 of a compound of Sb, Te, Hg or Tl can be too wide as well as too narrow.", "With spin–orbit coupling a gap in r²SCAN+rVV10 is usually too narrow, so it needn't be nearer the real one than the gap without.", "r²SCAN+rVV10 can choose the wrong magnetic order, or give one to a crystal that really has none."], "values": {"anisotropy_constant_MJ_per_m3": 0.13, "anisotropy_energy_meV_per_magnetic_atom": 0.11, "easy_axis": "[0.36 0.73 1]", "hard_axis": "[0.50 1 −0.02]", "direction_is_clear_of_the_known_error": false, "orbital_moments_μB": {"spins along [0.36 0.73 1]": {"Gd": 0.024}, "spins along a": {"Gd": 0.022}}}, "structure": {"cell": {"a": 4.447, "c": 24.242}, "sites": [["Tl", "3a", 0, 0, 0], ["Gd", "3b", 0, 0, 0.5], ["Te", "6c", 0, 0, 0.2392]], "relaxed_in": "r²SCAN+rVV10", "starting_structure": "a calculated one from the Materials Project"}, "ground_state": {"method": "r²SCAN+rVV10", "program": "dft", "energy_above_hull_meV_per_atom": 0, "magnetic_order": "antiferromagnetic"}, "notes_on_the_results": {"notes": ["In the calculated order, spins are opposed in 2/3 of the Gd–Gd pairs at 4.45 Å. The real crystal's pattern can be another.", "Spin–orbit coupling is added to the collinear state by second variation, and then self-consistently. In r²SCAN the spin moments within atomic spheres are Gd ±7.03 μB. Without spin–orbit coupling, and on a rough k-mesh, the gap is about 0.9 eV. With the coupling, the narrowest in the self-consistent runs is 0.71 eV.", "The easiest direction comes out as [0.36 0.73 1]. Spins along a cost 0.109 meV per magnetic atom more, and along [0.50 1 −0.02], the hardest, 0.375. The barrier between the first two is K = 0.126 MJ/m³, to within about 0.006 from the k-points and their smearing. K is less than semilocal functionals can miss by for half-filled f shells, so which direction is easier isn't settled. The order has less symmetry than the crystal, and this is for the domain whose spins are reversed by the shortest step along [110] and kept by that along a.", "In meV per magnetic atom, the energy along a less that along [0.36 0.73 1] is made of +0.148 from spin–orbit coupling in second variation, −0.004 from making it self-consistent and −0.035 from the dipolar fields between the atoms (without a sample's shape). Half the change in each element's spin–orbit energy is Tl +0.008, Gd +0.118, Te +0.026. That splits what two elements cause together equally between them, and would add up to the first part if second order were exact.", "Orbital moments are means over a site's atoms, projected on orthogonalised (Löwdin) atomic orbitals, in second variation, and positive where parallel to the atom's spin.", "The dipolar part is summed over the spin density of the run without spin–orbit coupling. It leaves out each atom's field on itself, taking an atom to be all the points that lie nearest to it.", "In its projected form, r²SCAN sees the spin density only along the direction that is being tested, so a tilt of the spins away from that direction has no exchange field.", "The finest k-mesh has 512 points, with a smearing of 0.05 eV. The directions are compared by their free energies at that smearing. The PAW data and the cutoff, of 429 eV, are the defaults of the DFT code."]}, "run_times": {"this_property": ["r²SCAN single point (8 atoms, 64 k-points, spin-polarised): 9 s on 16 vCPUs (Intel Xeon).", "NumPy and SciPy, dipolar sum over the spin density: 3 s on 16 vCPUs (Intel Xeon).", "r²SCAN single point with force-theorem magnetic anisotropy, continued from the converged state, 2 runs (8 atoms, 64 k-points, spin-polarised): 28 s and 2.1 min (512-point k-mesh for the non-self-consistent bands) on 16 vCPUs (Intel Xeon).", "r²SCAN+SOC single point, 4 runs (8 atoms, 512 k-points, non-collinear): 2.8 to 3.0 min each on 16 vCPUs (Intel Xeon), summing to 12 min.", "Together these used 3.9 vCPU-hours."]}}